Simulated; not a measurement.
{"formula": "Ca2ScCrO6", "space_group": "P2_1/c", "property": "Bader charges", "method": {"name": "r²SCAN+U (U = 1 eV on Cr), with Bader's analysis of the density", "program": "our DFT code", "known_error": "In our tests on over 100 crystals, our DFT code's and VASP's mean charges of an element differed by 0.01 e in the median, and by about 0.3 e at most, in perchlorates, where our DFT code's match a calculation with all the electrons."}, "notes": ["Sites are numbered by element in the order of the structure's list, and are given only where an element's atoms differ by 0.05 e or more.", "A Bader charge is not an oxidation state: in a salt it's usually smaller, and in an alloy it also counts how the atoms share the space.", "Our own script averages the atoms' charges, and gives any maximum of the density on a bond between two like atoms of a non-metal or metalloid to those atoms.", "The remaining notes are on the crystal's structure and ground state.", "r²SCAN+U can choose the wrong magnetic order, or give one to a crystal that really has none."], "structure": {"cell": {"a": 5.346, "b": 5.494, "c": 9.327, "beta": 124.47}, "sites": [["Ca", "4e", 0.2599, 0.0494, 0.7512], ["Sc", "2a", 0, 0, 0], ["Cr", "2d", 0.5, 0, 0.5], ["O", "4e", 0.1816, 0.0241, 0.262], ["O", "4e", 0.2647, 0.6885, 0.0395], ["O", "4e", 0.3526, 0.216, 0.0448]], "relaxed_in": "r²SCAN+U (U = 1 eV on Cr)", "starting_structure": "a calculated one from the Alexandria database"}, "values": {"mean_charges_e": {"Ca": 1.6, "Sc": 2.06, "Cr": 2.23, "O": -1.25}, "charges_of_unlike_sites_e": {"O1": -1.27, "O2": -1.21, "O3": -1.27}, "mean_basin_volumes_Å3": {"Ca": 11.4, "Sc": 8.1, "Cr": 6.2, "O": 12.7}}, "ground_state": {"method": "r²SCAN+U", "program": "our DFT code", "energy_above_hull_meV_per_atom": 84, "magnetic_order": "ferromagnetic"}, "notes_on_the_results": {"notes": ["The remaining notes are on the crystal's structure and ground state.", "The gap depends on the magnetic order: on the k-points of the final runs in r²SCAN+U, an order with opposed spins at +8.7 meV per Cr has a gap about 0.4 eV wider than the given order's.", "In our tests on oxides of tetravalent or pentavalent Cr, so narrow a gap in r²SCAN with a U was typically a quarter of HSE06's. So it may be several times too narrow, though the only one that we could set against measurement was too wide."]}, "run_times": {"this_property": ["Our DFT code, r²SCAN+U single point with Bader charges (20 atoms, 192 k-points, spin-polarised): 55 s on 16 vCPUs (AMD EPYC)."]}}